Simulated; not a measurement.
{"formula": "CrB", "space_group": "Cmcm", "property": "phonon spectrum", "method": {"name": "harmonic phonons by finite displacements in r²SCAN", "program": "The DFT code for the forces and phonopy 4.13 for the interpolation, with our own scripts for the force constants and sums", "known_error": "In our tests on crystals that r²SCAN makes magnetic metals, the highest optical frequency at Γ, without any longitudinal shift, was typically 4% from the measured one and at worst 19% (12 crystals), but it gave a stable ferromagnet (hcp Co) a large imaginary mode in two programs."}, "notes": ["The force constants are from frozen waves at 14 distinct wavevectors, on a superlattice that is at least 8 Å across.", "Its magnetic state has less symmetry than its space group, as has any distortion that comes with it, which can split modes, and where it makes two kinds of one named point, the softer is listed.", "The electrons are smeared by 0.15 eV, which weakens any anomaly that comes from the Fermi surface.", "On a superlattice under 10 Å across the displacements may be off by 5% or more, since it has few of the long waves on which they rest.", "The sums over the modes are given whether or not the crystal survives to each temperature, and leave out anharmonicity, thermal expansion, the electrons' part and the spins' part.", "The k-points can move a metal's low modes far: in our tests a denser mesh raised one by half in one metal, and made a large imaginary one real in another.", "The spectrum is that of this magnetic state, and weak moments that the real metal lacks could hide an instability.", "An instability that the Fermi surface causes between the calculated wavevectors could be missed, as could a weak one to a uniform strain.", "The Debye temperature is that of a Debye spectrum with the same mean frequency, and can lie far from the usual one, which rests on the sound waves.", "The dispersion's lines are in the reciprocal axes of the conventional cell, and run from Γ up to the wave that doubles the primitive cell. A point with * is interpolated, which is least sure for the lowest branches, and can make a real mode imaginary. On a superlattice under 10 Å across, a low mode with * can be off by half or more, as one was in our test of HfVGe. The moments make some equivalent directions unlike. Each line is only one of those, and its indices don't say which.", "Wavevectors q are in the reciprocal axes of the conventional cell. After ≡ comes the shortest equivalent one.", "The remaining notes are on the crystal's structure and ground state.", "A real form can lie above another if it is made at high pressure or temperature. DFT can also misrank two forms, as r²SCAN puts rutile above anatase, and hcp Co above bcc.", "r²SCAN puts the magnetic metals Cr, Fe and Co too low in energy beside many of their compounds, so one that has been made can seem unstable, most of all where that element is among its competing phases."], "caution": "The crystal's structure or ground state is in some doubt; see the notes after the results.", "structure": {"cell": {"a": 2.905, "b": 7.815, "c": 2.912}, "sites": [["Cr", "4c", 0, 0.1453, 0.25], ["B", "4c", 0, 0.4351, 0.25]], "relaxed_in": "r²SCAN", "starting_structure": "a measured one from the Crystallography Open Database"}, "values": {"has_imaginary_modes": false, "highest_frequency_cm-1": 849, "optical_frequencies_at_gamma_cm-1": [294, 308, 367, 507, 561, 591, 634, 703, 827], "frequencies_at_zone_boundary_cm-1": {"q = (1, 0, 0) ≡ (0, 1, 0)": [188, 204, 254, 258, 292, 338, 535, 547, 601, 619, 698, 836], "q = (0, 0, 1/2)": [232, 247, 288, 292, 300, 304, 550, 552, 596, 602, 812, 823], "q = (1, 0, 1/2) ≡ (0, 1, 1/2)": [236, 243, 265, 276, 331, 342, 552, 558, 598, 602, 820, 822], "q = (1/2, 1/2, 0)": [251, 261, 292, 292, 325, 326, 517, 534, 658, 660, 671, 825], "q = (1/2, 1/2, 1/2)": [254, 255, 309, 310, 325, 328, 535, 542, 641, 644, 798, 803]}, "dispersion_cm-1": {"(ζ, 0, 0)": {"ζ = 0": [0, 0, 0, 294, 308, 367, 507, 561, 591, 634, 703, 827], "ζ = 1/4*": [147, 185, 229, 294, 308, 358, 534, 542, 628, 640, 678, 828], "ζ = 1/2": [250, 259, 284, 288, 307, 344, 516, 534, 658, 663, 670, 826], "ζ = 3/4*": [225, 254, 256, 278, 300, 352, 523, 531, 633, 643, 690, 831], "ζ = 1": [188, 204, 254, 258, 292, 338, 535, 547, 601, 619, 698, 836]}, "(0, ζ, 0)": {"ζ = 0": [0, 0, 0, 294, 308, 367, 507, 561, 591, 634, 703, 827], "ζ = 1/4*": [65, 65, 103, 287, 305, 366, 530, 559, 592, 632, 702, 828], "ζ = 1/2": [125, 125, 194, 273, 296, 357, 548, 564, 595, 626, 699, 831], "ζ = 3/4*": [171, 176, 257, 269, 276, 340, 539, 561, 599, 621, 698, 834], "ζ = 1": [188, 204, 254, 258, 292, 338, 535, 547, 601, 619, 698, 836]}, "(0, 0, ζ)": {"ζ = 0": [0, 0, 0, 294, 308, 367, 507, 561, 591, 634, 703, 827], "ζ = 1/8*": [72, 95, 130, 291, 307, 361, 513, 566, 592, 630, 705, 833], "ζ = 1/4*": [139, 181, 219, 287, 307, 344, 526, 572, 595, 620, 725, 843], "ζ = 3/8*": [197, 250, 252, 290, 305, 322, 539, 564, 596, 607, 771, 842], "ζ = 1/2": [232, 247, 288, 292, 300, 304, 550, 552, 596, 602, 812, 823]}}, "density_of_states": {"bin_width_cm-1": 50, "percent_of_modes": [0, 0, 1, 2, 9, 18, 19, 1, 0, 0, 10, 7, 13, 5, 2, 2, 9]}, "mean_frequency_cm-1": 464, "mean_frequency_by_element_cm-1": {"Cr": 294, "B": 635}, "debye_temperature_of_the_mean_frequency_K": 891, "widest_gap_cm-1": 140, "branch_groups": [{"branches": 6, "range_cm-1": [0, 367], "kinetic_energy_percent": {"Cr": 95}}, {"branches": 2, "range_cm-1": [507, 577], "kinetic_energy_percent": {"B": 93}}, {"branches": 4, "range_cm-1": [591, 849], "kinetic_energy_percent": {"B": 97}}], "zero_point_energy_meV_per_atom": 86.4, "vibrational_free_energy_meV_per_atom": {"50 K": 86, "100 K": 86, "200 K": 82, "298 K": 72, "600 K": 10, "1000 K": -126}, "vibrational_entropy_J_per_K_mol_atoms": {"50 K": 0.1, "100 K": 1.5, "200 K": 6.8, "298 K": 12.5, "600 K": 26.3, "1000 K": 38.2}, "isochoric_heat_capacity_J_per_K_mol_atoms": {"50 K": 0.5, "100 K": 4.1, "200 K": 11.8, "298 K": 16.6, "600 K": 22.2, "1000 K": 23.9}, "isochoric_specific_heat_at_298_K_J_per_g_K": 0.529, "mean_on_site_force_constant_N_per_m": {"Cr": 286, "B": 268}, "rms_displacement_along_one_axis_at_298_K_Å": {"Cr": 0.048, "B": 0.059}, "rms_displacement_along_one_axis_at_0_K_Å": {"Cr": 0.035, "B": 0.052}, "rms_displacement_by_axis_at_298_K_Å": {"Cr": {"a": 0.047, "b": 0.046, "c": 0.051}, "B": {"a": 0.059, "b": 0.062, "c": 0.054}}}, "measured": ["Measured: heat capacity 35.84 J/(mol K) (298.16 K).", "Measured: heat capacity 8.561 cal/(mol K) (298 K).", "Measured: standard entropy 24.1 J/(mol K), or 12.1 J/(K·mol of atoms) (298 K).", "Measured: standard entropy 24.1 J/(mol K) (298 K)."], "ground_state": {"method": "r²SCAN", "program": "dft", "energy_above_hull_meV_per_atom": 7, "magnetic_order": "antiferromagnetic"}, "notes_on_the_results": {"notes": ["The zone's boundary is listed only where a wave doubles the cell. The softest mode there has 87% of its kinetic energy on Cr and 13% on B, and moves the atoms mostly along c. Cr moves furthest.", "The forces are those of its calculated antiferromagnetic order at 0 K.", "The remaining notes are on the crystal's structure and ground state.", "The crystal lies 7 meV per atom above another structure of this formula, one from the Materials Project in space group I4_1/amd.", "DFT often gives a metal weak moments that the real one lacks, so this one's may not be real."]}, "run_times": {"this_property": ["r²SCAN single point, 75 runs (spin-polarised): from 16 s (8 atoms, 2,304 k-points) to 6.5 min (32 atoms, 576 k-points) on 16 vCPUs (AMD EPYC), summing to 3.7 h.", "phonopy, phonon spectrum and thermal properties from given force constants (4 atoms): 2 s on 4 vCPUs (AMD EPYC).", "phonopy, phonon density of states from given force constants (4 atoms): 2 s on 4 vCPUs (AMD EPYC).", "phonopy, phonon dispersion from given force constants (4 atoms): 1 s on 4 vCPUs (AMD EPYC).", "Together these used 60 vCPU-hours."]}}